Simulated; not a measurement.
{"formula": "Mo5C2", "space_group": "C2/c", "property": "electric field gradients and quadrupole couplings", "method": {"name": "r²SCAN", "program": "dft", "known_error": "In our tests on 74 crystals, 83 quadrupole couplings of various elements lay typically 10% from the measured ones, and within 25% four times in five, though small ones can be far off."}, "notes": ["The gradients are for atoms at rest. Vzz is the tensor's principal value of largest size. A coupling is the size of eQVzz/h, for the isotope's tabulated quadrupole moment Q (Stone, IAEA, INDC(NDS)-0833, 2021). A site's number counts its element's sites in the structure's order."], "caution": "Some of these results are doubtful; see the notes after them.", "values": {"sites": {"Mo1": {"Vzz_1e21_V_per_m2": -5.47, "asymmetry": 0.8, "Vzz_axis": "along a", "isotope": "95Mo", "quadrupole_coupling_size_MHz": 2.91, "highest_NQR_line_MHz": 0.795}, "Mo2": {"Vzz_1e21_V_per_m2": 5.9, "asymmetry": 0.94, "Vzz_axis": "at 79° to its shortest bond (to C)", "isotope": "95Mo", "quadrupole_coupling_size_MHz": 3.14, "highest_NQR_line_MHz": 0.837}, "Mo3": {"Vzz_1e21_V_per_m2": -6.99, "asymmetry": 0.37, "Vzz_axis": "at 36° to its shortest bond (to C)", "isotope": "95Mo", "quadrupole_coupling_size_MHz": 3.72, "highest_NQR_line_MHz": 1.09}, "C": {"Vzz_1e21_V_per_m2": -0.14, "asymmetry": 0.78}}}, "structure": {"cell": {"a": 13.029, "b": 5.188, "c": 5.544, "beta": 104.67}, "sites": [["Mo", "4e", 0, 0.0795, 0.25], ["Mo", "8f", 0.097, 0.4077, 0.9325], ["Mo", "8f", 0.1978, 0.0915, 0.6526], ["C", "8f", 0.149, 0.2528, 0.2929]], "relaxed_in": "r²SCAN", "starting_structure": "a calculated one from the Alexandria database"}, "ground_state": {"method": "r²SCAN", "program": "dft", "energy_above_hull_meV_per_atom": 51, "magnetic_order": "none"}, "notes_on_the_results": {"notes": ["By Löwdin's projections, Mo1's d orbitals hold 5.15 electrons, and dxy + dx²−y² − (dxz + dyz)/2 − dz² is +0.20, with z along the axis of Vzz; Mo2's d orbitals hold 5.13 electrons, and dxy + dx²−y² − (dxz + dyz)/2 − dz² is −0.06, with z along the axis of Vzz; Mo3's d orbitals hold 5.11 electrons, and dxy + dx²−y² − (dxz + dyz)/2 − dz² is +0.11, with z along the axis of Vzz. These counts move charge from anions to cations, so they compare only between sites with like neighbours, and to about 0.03 electron. A positive imbalance makes Vzz more positive, but uneven p orbitals, which aren't counted, often outweigh it.", "At C, a coarser mesh of k-points may change the gradient by up to a quarter, or by 0.04 × 10²¹ V/m² where it is small.", "Where the asymmetry is near 1, Vzz's sign and axis say little."]}, "run_times": {"this_property": ["r²SCAN single point with electric field gradients, 2 runs (14 atoms): 12 s (540 k-points) and 22 s (1,152 k-points) on 16 vCPUs (AMD EPYC).", "r²SCAN single point (14 atoms, 540 k-points): 22 s on 16 vCPUs (AMD EPYC).", "Together these used 15 vCPU-minutes."]}}